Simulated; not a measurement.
{"formula": "InPO4", "space_group": "Pnma", "property": "Seebeck coefficient against doping and temperature", "of": {"carriers": "holes"}, "method": {"name": "Boltzmann equation at a constant relaxation time, on r²SCAN's bands with spin–orbit coupling", "program": "The DFT code and BoltzTraP2 26.3.1", "known_error": "In our only tests with gaps over 1 eV in r²SCAN, on three oxides and TiCoSb, whose gaps reach 2.2 eV, it fell short of all 14 measured coefficients, typically by a third. Our checks add no k-points between the lines that a note describes, so a value can occasionally be off by several times what they show, above all where many bands cross near an edge, as in a supercell."}, "notes": ["Each mass is that of one parabolic band with as many holes and the same conductivity or Seebeck coefficient.", "The values without an axis are for grains of all orientations side by side.", "While one sign of carrier conducts, the coefficient depends on how the relaxation time changes with energy, and not on its length. The second set of values has scattering in proportion to the density of states, which in doped crystals missed measurements by more, nearly always falling short, and sometimes had the wrong sign.", "Doping only moves the Fermi level in the static crystal's bands, which is crude at 10²¹ per cm³. Phonon drag and polarons are left out, and whether the crystal can be so doped or so heated isn't calculated.", "The remaining notes are on the crystal's structure and ground state.", "A real form can lie above another if it is made at high pressure or temperature. DFT can also misrank two forms, as r²SCAN puts rutile above anatase, and hcp Co above bcc.", "The gap in r²SCAN is typically 20 to 30% too narrow, by our tests."], "caution": "Some of these results are doubtful; see the notes after them.", "values": {"net_doping_per_cm3": [1e+18, 1e+19, 1e+20, 1e+21], "seebeck_coefficient_microvolt_per_K": {"300 K": [718, 520, 323, 139], "600 K": [788, 590, 391, 196], "900 K": [822, 624, 426, 228]}, "seebeck_coefficient_with_scattering_by_density_of_states_microvolt_per_K": {"300 K": [680, 482, 285, 104], "600 K": [750, 552, 354, 159], "900 K": [788, 590, 391, 194]}, "seebeck_coefficient_by_axis_microvolt_per_K": {"a": {"300 K": [797, 598, 398, 190], "600 K": [843, 645, 446, 244], "900 K": [868, 670, 471, 271]}, "b": {"300 K": [711, 513, 316, 128], "600 K": [776, 578, 380, 183], "900 K": [813, 615, 416, 219]}, "c": {"300 K": [708, 510, 313, 130], "600 K": [775, 576, 378, 182], "900 K": [806, 608, 409, 211]}}, "conductivity_over_relaxation_time_1e18_per_ohm_m_s": {"300 K": [0.013, 0.13, 1.3, 12], "600 K": [0.01, 0.1, 1.0, 9.5], "900 K": [0.0079, 0.079, 0.78, 7.4]}, "conductivity_over_relaxation_time_by_axis_1e18_per_ohm_m_s": {"a": {"300 K": [0.0041, 0.042, 0.43, 5.6], "600 K": [0.0057, 0.057, 0.58, 6.1], "900 K": [0.0056, 0.056, 0.56, 5.6]}, "b": {"300 K": [0.0097, 0.097, 0.96, 8.7], "600 K": [0.0073, 0.073, 0.72, 6.6], "900 K": [0.0053, 0.053, 0.53, 4.9]}, "c": {"300 K": [0.024, 0.24, 2.4, 21], "600 K": [0.018, 0.18, 1.7, 16], "900 K": [0.013, 0.13, 1.3, 12]}}, "fermi_level_below_the_valence_band_top_eV": {"300 K": [-0.16, -0.1, -0.04, 0.04], "600 K": [-0.37, -0.25, -0.13, 0.0], "900 K": [-0.6, -0.42, -0.24, -0.05]}, "conductivity_mass_in_electron_masses": {"300 K": [2.2, 2.2, 2.3, 2.4], "600 K": [2.8, 2.8, 2.8, 3.0], "900 K": [3.6, 3.6, 3.6, 3.8]}, "seebeck_mass_in_electron_masses": {"300 K": [5.7, 5.7, 5.7, 5.5], "600 K": [4.9, 4.9, 4.9, 4.6], "900 K": [4.3, 4.3, 4.2, 4.1]}, "highest_power_factor_over_relaxation_time_1e10_W_per_m_K2_s": {"300 K": 23, "600 K": 36, "900 K": 38}, "doping_at_that_power_factor_per_cm3": {"300 K": 8e+20, "600 K": 1e+21, "900 K": 1e+21}, "seebeck_coefficient_at_that_power_factor_microvolt_per_K": {"300 K": 156, "600 K": 196, "900 K": 228}, "gap_of_these_bands_eV": 3.74}, "structure": {"cell": {"a": 8.926, "b": 6.923, "c": 4.829}, "sites": [["In", "4a", 0, 0, 0], ["P", "4c", 0.1774, 0.25, 0.4822], ["O", "4c", 0.1219, 0.25, 0.7877], ["O", "4c", 0.3527, 0.25, 0.4611], ["O", "8d", 0.1256, 0.0639, 0.3459]], "relaxed_in": "r²SCAN", "starting_structure": "a calculated one from the Materials Project"}, "ground_state": {"method": "r²SCAN", "program": "dft", "energy_above_hull_meV_per_atom": 6, "magnetic_order": "none"}, "notes_on_the_results": {"notes": ["The bands have a gap of 3.74 eV, against a gap of 3.74 eV without spin–orbit coupling.", "Within 0.3 eV of their top, the valence bands have maxima at the zone-boundary point k = (0.5, 0, 0.5) (one valley, shared by 2 bands), at the zone-boundary point k = (0, 0.5, 0) (one valley, shared by 2 bands, 0.02 eV lower), at Γ (one valley, 0.26 eV lower), at the zone-boundary point k = (0.5, 0.5, 0.5) (one valley, 0.26 eV lower) and further off at other points. Here k is in the reciprocal axes of the conventional cell. Valleys with a barrier of under 15 meV between them count as one. Where two bands cross, the interpolation can make the crossing look like a valley.", "The sums count the calculated bands' states within 1.2 eV of the band edges, with BoltzTraP2's limit on the Fermi function's argument (fd._FD_XMAX) set to 60. For the second set, our script finds the mean squared velocity at each energy in bins of 0.005 meV, on up to eight randomly shifted k-meshes.", "BoltzTraP2 interpolated the bands from 460 k-points that symmetry leaves distinct, and misses further points near the edges by about 1 meV. The crystal's lattice planes lie up to 8.9 Å apart, so each k-point near a band edge was put on a line of 12 across the zone, at right angles to those planes. As a check, the sums were repeated with lines of half as many, and with a Fourier series that is smoother from one line to the next, each time with other random shifts. That changes the given tables of Seebeck coefficients and conductivities by 3% or less, with a coefficient's size taken as at least 86 μV/K and at most 500.", "The highest power factor is sought among the dopings of 10¹⁷ to 10²¹ per cm³ that give the coefficient the carriers' own sign, and leave the Fermi level within 0.5 eV of the gap. At 600 and 900 K it is still rising at one of those limits.", "The remaining notes are on the crystal's structure and ground state.", "The crystal lies 6 meV per atom above another structure of this formula, a measured one (COD 2310636) in space group Cmcm."]}, "run_times": {"this_property": ["r²SCAN+SOC single point with band energies, 3 runs (24 atoms, 36 k-points): from 24 s (bands at 30 k-points) to 58 s (bands at 131 k-points) on 16 vCPUs (AMD EPYC), summing to 1.9 min.", "r²SCAN+SOC single point with band energies, 2 runs (24 atoms, 36 k-points): 2.1 min (bands at 140 k-points) and 3.0 min (bands at 139 k-points) on 16 vCPUs (Intel Xeon).", "BoltzTraP2, band interpolation and Boltzmann transport, 3 runs (24 atoms, 14 bands): from 27 s (460 irreducible k-points) to 30 s (299 irreducible k-points) on 4 vCPUs (AMD EPYC), summing to 86 s.", "BoltzTraP2, band interpolation and search for valleys (24 atoms, 14 bands, 187 irreducible k-points): 3 s on 4 vCPUs (AMD EPYC).", "Together these used 2.0 vCPU-hours."]}}